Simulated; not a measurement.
{"formula": "Zn3B7O13Cl", "space_group": "R3c", "property": "second-order optical susceptibility", "method": {"name": "r²SCAN perturbation theory to third order, for the electrons at low frequency with the ions held", "program": "The DFT code, with our own scripts for the figures over directions", "known_error": "In our tests on 17 crystals with gaps over 1.5 eV in r²SCAN, a main entry was typically 15% from the one measured with infrared light and at worst 3 times it, in NaNO₂, and small entries were far rougher."}, "notes": ["The response has local fields but no excitons, and keeps r²SCAN's own gap, which is about 5.5 eV on its k-mesh, though a mesh can miss the band edges.", "d is half of χ⁽²⁾, in Voigt's notation with x along a and z along c. Symmetry, and Kleinman's at low frequency, gives the entries that aren't listed, and all change sign in the inverted crystal.", "A powder's d is Kurtz and Perry's root mean square over orientations, which ignores phase matching. The largest d is a size, without its sign.", "Miller's ratio is the powder's d over the cube of the mean linear susceptibility.", "r²SCAN can make the gap of an oxide of Zn far too narrow and the electrons' response too large, as in our tests it made ZnO's d₃₃ three times what Zu et al. (arXiv:2304.14532) measured.", "The remaining notes are on the crystal's structure and ground state.", "The gap in r²SCAN is typically 20 to 30% too narrow, by our tests."], "structure": {"cell": {"a": 8.532, "c": 20.976}, "sites": [["Zn", "18b", 0.041, 0.5198, 0], ["B", "6a", 0, 0, 0.1094], ["B", "18b", 0.0042, 0.5017, 0.2564], ["B", "18b", 0.102, 0.2043, 0.4781], ["O", "6a", 0, 0, 0.4955], ["O", "18b", -0.0005, 0.16, 0.612], ["O", "18b", 0.023, 0.2213, 0.9187], ["O", "18b", 0.0261, 0.4373, 0.6947], ["O", "18b", 0.0704, 0.3755, 0.1371], ["Cl", "6a", 0, 0, 0.2747]], "relaxed_in": "r²SCAN", "starting_structure": "a calculated one from the Materials Project"}, "values": {"powder_d_pm_per_V": 0.68, "largest_d_with_pump_and_harmonic_polarised_alike_pm_per_V": 0.95, "light_polarised_for_that_d": "at θ = 74° from z and φ = 30° from x", "d_pm_per_V": {"d22": -0.84, "d33": 0.44, "d31": 0.25}, "refractive_indices_for_light_polarised": {"across c": 1.772, "along c": 1.732}, "miller_ratio_pm_per_V": 0.074}, "ground_state": {"method": "r²SCAN", "program": "dft", "energy_above_hull_meV_per_atom": 0, "magnetic_order": "none"}, "run_times": {"this_property": ["r²SCAN DFPT Raman tensors and χ⁽²⁾ with their ground state (48 atoms, 2×2×2 k-mesh, 3×3×3 k-mesh for the density and further k-points of its own for the field's response): 2.7 min on 16 vCPUs (Intel Xeon)."]}}